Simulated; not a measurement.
{"material": "Pb(111) on Ta-ended TaN(10−11) (tungsten carbide structure)", "family": "metal films on conducting carbides and nitrides", "design": {"metal": "Pb(111)", "substrate": "theta-TaN(10-11):Ta"}, "interface": "Pb(111) on Ta-ended TaN(10−11) (tungsten carbide structure)", "metal_structure": "fcc", "model": "A clean film on a clean face, at 0 K. It is strained to a common cell with at least six of its atoms to a layer, and never to a smaller one or a multiple of that, even where the two lattices match, so it usually meets the face at many different sites. The work of adhesion is the work to part them, or twice the metal's surface energy if that is less. The contact angle follows from it by the Young–Dupré equation.", "method": "r²SCAN+rVV10 with PAW at 450 eV, in the DFT code. The learned potential PET-MAD searched for the face's reconstruction and the film's placing, and DFT relaxed the lowest that it found, with the ceramic's lower half held and the film's outer layers rigid. There is no dipole correction. Each material's crystal and surface energy, and an insulator's band edges, were calculated once beforehand, and aren't among this design's timed runs.", "check_against_measurements": {"summary": "The work of adhesion was compared with published wetting, mostly read at second hand (Samsonov 1980, Xiao 1996, Nicholas 1998, Frage 2002, and others). Nearly all is of liquid drops, whose works were divided by 0.78, the median ratio of the liquids' measured tensions to the calculated surface energies. Only six pairs on these crystals were scored, too few for a verdict. Changes between Ag, Cu, Co and Ni on TiN were 0.89 J/m² off, against 1.68 for predicting none. The one change of substrate was 2.7 J/m² off, against a single doubtful angle for Co on ZrN, so the least change is supported only for a change of metal. On TiN and TiC, Ag, Cu, Co and Sn came out 0.5 to 1.2 J/m² too high. Pairs that reacted in the laboratory or were disputed were left out, though some are allowed here, such as Co on TiC. The angle was not scored, and the height is unchecked. Those six are all on the rock salt structure. Two that were found later, Cu on Mo₂C and Ag on Ti₂SnC, were missed by 0.1 and 0.2 J/m². The second was calculated to wet fully, so its value is just twice silver's surface energy. The other structures are unchecked, as are films of Sb, Bi and compounds.", "properties": {"work of adhesion": {"bar": "missed, with an error in a change of 1.30 J/m² where at most 0.45 was allowed, on 4 independent changes where 8 were needed", "least_change_taken_as_resolved": "1.5 J/m²"}}}, "warnings": ["This face's ending names its highest atoms, or an ionic crystal's highest cation, which needn't make up its whole outer plane."], "caution": "Some of these results are doubtful; see the notes after them.", "work_of_adhesion_J_per_m2": 0.93, "work_to_part_J_per_m2": 2.23, "work_to_part_before_sides_relax_J_per_m2": 2.62, "work_to_part_by_PET_MAD_J_per_m2": 1.91, "given_back_as_sides_relax_J_per_m2": {"film": 0.34, "ceramic": 0.05}, "contact_angle_degrees": 0, "metal_surface_energy_J_per_m2": 0.47, "ceramic_surface_energy_mean_of_both_faces_J_per_m2": 3.71, "first_layer_above_highest_ceramic_atom_angstrom": 2.56, "first_layer_to_nearest_ceramic_atom": {"Pb–N": {"least_angstrom": 3.04, "mean_angstrom": 3.36, "film_atoms": 9, "film_atoms_near_the_least": 5, "near_means_within_angstrom": 0.35}, "Pb–Ta": {"least_angstrom": 2.93, "mean_angstrom": 3.0, "film_atoms": 9, "film_atoms_near_the_least": 9, "near_means_within_angstrom": 0.35}}, "in_the_top_angstrom_of_a_cell_of_the_bare_face": "1 Ta and 1 N", "area_angstrom2": 90.0, "film_principal_strains": [-0.026, -0.0342], "angle_as_laid_between_film_shortest_in_plane_bond_and_face_shortest_repeat_degrees": 30.2, "k_mesh": [5, 2, 1], "crystals": ["TaN is indexed in P-6m2, with a = 2.930 Å, c = 2.880 Å, as DFT relaxed it. It started from the Crystallography Open Database's entry 1538016, which PET-MAD relaxed first."], "structure_relaxed_by_PET_MAD": {"cell_angstrom": [[-2.089, -5.474, 0.0], [15.389, -2.737, 0.0], [0.0, 0.0, 30.685]], "elements": ["N", "N", "N", "N", "N", "N", "N", "N", "Ta", "Ta", "Ta", "Ta", "Ta", "Ta", "Ta", "Ta", "N", "N", "N", "N", "N", "N", "N", "N", "Ta", "Ta", "Ta", "Ta", "Ta", "Ta", "Ta", "Ta", "N", "N", "N", "N", "N", "N", "N", "N", "Ta", "Ta", "Ta", "Ta", "Ta", "Ta", "Ta", "Ta", "N", "N", "N", "N", "N", "N", "N", "N", "Ta", "Ta", "Ta", "Ta", "Ta", "Ta", "Ta", "Ta", "N", "N", "N", "N", "N", "N", "N", "N", "Ta", "Ta", "Ta", "Ta", "Ta", "Ta", "Ta", "Ta", "Pb", "Pb", "Pb", "Pb", "Pb", "Pb", "Pb", "Pb", "Pb", "Pb", "Pb", "Pb", "Pb", "Pb", "Pb", "Pb", "Pb", "Pb", "Pb", "Pb", "Pb", "Pb", "Pb", "Pb", "Pb", "Pb", "Pb", "Pb", "Pb", "Pb", "Pb", "Pb", "Pb", "Pb", "Pb", "Pb"], "positions_angstrom": [[8.132, -3.107, 5.5], [4.024, -3.107, 5.5], [-0.085, -3.107, 5.5], [7.087, -5.844, 5.5], [2.979, -5.844, 5.5], [0.96, -0.37, 5.5], [12.24, -3.107, 5.5], [11.195, -5.844, 5.5], [10.368, -3.96, 5.764], [6.26, -3.96, 5.764], [2.152, -3.96, 5.764], [9.324, -6.698, 5.764], [5.216, -6.698, 5.764], [3.196, -1.223, 5.764], [14.477, -3.96, 5.764], [13.432, -6.698, 5.764], [9.293, -5.117, 7.324], [5.184, -5.117, 7.324], [1.076, -5.117, 7.324], [10.338, -2.38, 7.324], [6.229, -2.38, 7.324], [2.121, -2.38, 7.324], [13.401, -5.117, 7.324], [12.356, -7.854, 7.324], [8.277, -3.16, 7.636], [4.169, -3.16, 7.636], [0.06, -3.16, 7.636], [7.232, -5.898, 7.636], [3.124, -5.898, 7.636], [1.105, -0.423, 7.636], [12.385, -3.16, 7.636], [11.341, -5.898, 7.636], [7.278, -4.346, 9.235], [3.169, -4.346, 9.235], [-0.939, -4.346, 9.235], [8.322, -1.608, 9.235], [4.214, -1.608, 9.235], [0.106, -1.608, 9.235], [11.386, -4.346, 9.235], [10.341, -7.083, 9.235], [9.339, -5.132, 9.552], [5.23, -5.133, 9.55], [1.122, -5.132, 9.548], [10.383, -2.394, 9.554], [6.276, -2.395, 9.548], [2.166, -2.395, 9.548], [13.446, -5.132, 9.551], [12.401, -7.869, 9.552], [9.385, -3.582, 11.154], [5.277, -3.586, 11.14], [1.167, -3.579, 11.148], [8.34, -6.316, 11.154], [4.227, -6.323, 11.147], [2.214, -0.846, 11.137], [13.492, -3.586, 11.148], [12.445, -6.323, 11.155], [7.327, -4.354, 11.468], [3.208, -4.373, 11.47], [-0.888, -4.353, 11.468], [8.368, -1.62, 11.478], [4.257, -1.637, 11.461], [0.155, -1.622, 11.468], [11.426, -4.377, 11.474], [10.383, -7.106, 11.481], [7.397, -2.818, 12.955], [3.295, -2.832, 12.947], [-0.822, -2.806, 12.957], [6.35, -5.54, 12.947], [2.224, -5.575, 12.946], [0.246, -0.086, 12.949], [11.51, -2.842, 12.958], [10.453, -5.57, 12.969], [9.45, -3.554, 13.391], [5.299, -3.637, 13.369], [1.229, -3.568, 13.392], [8.376, -6.299, 13.406], [4.25, -6.362, 13.391], [2.266, -0.823, 13.363], [13.51, -3.629, 13.38], [12.5, -6.383, 13.39], [9.715, -10.573, 15.925], [9.211, -7.483, 16.048], [14.948, -6.769, 15.81], [12.298, -8.476, 16.099], [18.475, -7.512, 15.732], [15.244, -10.004, 16.101], [21.515, -9.164, 15.821], [18.666, -10.725, 16.073], [21.722, -12.47, 16.041], [11.887, -5.336, 19.094], [9.129, -7.47, 19.246], [15.059, -6.614, 19.03], [12.331, -8.655, 19.246], [18.242, -7.764, 18.944], [15.526, -9.934, 19.272], [21.371, -8.988, 19.093], [20.849, -5.62, 19.235], [24.045, -6.9, 19.196], [10.787, -7.568, 22.325], [10.238, -4.223, 22.325], [13.974, -8.785, 22.325], [13.425, -5.44, 22.325], [17.162, -10.002, 22.325], [16.613, -6.656, 22.325], [20.349, -11.218, 22.325], [19.8, -7.873, 22.325], [22.988, -9.089, 22.325], [10.09, -9.393, 25.185], [9.541, -6.048, 25.185], [15.367, -5.135, 25.185], [12.729, -7.264, 25.185], [18.555, -6.352, 25.185], [15.916, -8.481, 25.185], [21.742, -7.568, 25.185], [19.104, -9.698, 25.185], [22.291, -10.914, 25.185]]}, "structure_relaxed_by_DFT": {"cell_angstrom": [[-2.089, -5.474, 0.0], [15.389, -2.737, 0.0], [0.0, 0.0, 30.685]], "elements": ["N", "N", "N", "N", "N", "N", "N", "N", "Ta", "Ta", "Ta", "Ta", "Ta", "Ta", "Ta", "Ta", "N", "N", "N", "N", "N", "N", "N", "N", "Ta", "Ta", "Ta", "Ta", "Ta", "Ta", "Ta", "Ta", "N", "N", "N", "N", "N", "N", "N", "N", "Ta", "Ta", "Ta", "Ta", "Ta", "Ta", "Ta", "Ta", "N", "N", "N", "N", "N", "N", "N", "N", "Ta", "Ta", "Ta", "Ta", "Ta", "Ta", "Ta", "Ta", "N", "N", "N", "N", "N", "N", "N", "N", "Ta", "Ta", "Ta", "Ta", "Ta", "Ta", "Ta", "Ta", "Pb", "Pb", "Pb", "Pb", "Pb", "Pb", "Pb", "Pb", "Pb", "Pb", "Pb", "Pb", "Pb", "Pb", "Pb", "Pb", "Pb", "Pb", "Pb", "Pb", "Pb", "Pb", "Pb", "Pb", "Pb", "Pb", "Pb", "Pb", "Pb", "Pb", "Pb", "Pb", "Pb", "Pb", "Pb", "Pb"], "positions_angstrom": [[8.132, -3.107, 5.5], [4.024, -3.107, 5.5], [-0.085, -3.107, 5.5], [7.087, -5.844, 5.5], [2.979, -5.844, 5.5], [0.96, -0.37, 5.5], [12.24, -3.107, 5.5], [11.195, -5.844, 5.5], [10.368, -3.96, 5.764], [6.26, -3.96, 5.764], [2.152, -3.96, 5.764], [9.324, -6.698, 5.764], [5.216, -6.698, 5.764], [3.196, -1.223, 5.764], [14.477, -3.96, 5.764], [13.432, -6.698, 5.764], [9.293, -5.117, 7.324], [5.184, -5.117, 7.324], [1.076, -5.117, 7.324], [10.338, -2.38, 7.324], [6.229, -2.38, 7.324], [2.121, -2.38, 7.324], [13.401, -5.117, 7.324], [12.356, -7.854, 7.324], [8.277, -3.16, 7.636], [4.169, -3.16, 7.636], [0.06, -3.16, 7.636], [7.232, -5.898, 7.636], [3.124, -5.898, 7.636], [1.105, -0.423, 7.636], [12.385, -3.16, 7.636], [11.341, -5.898, 7.636], [7.278, -4.346, 9.235], [3.169, -4.346, 9.235], [-0.939, -4.346, 9.235], [8.322, -1.608, 9.235], [4.214, -1.608, 9.235], [0.106, -1.608, 9.235], [11.386, -4.346, 9.235], [10.341, -7.083, 9.235], [9.335, -5.133, 9.549], [5.227, -5.132, 9.545], [1.118, -5.13, 9.542], [10.381, -2.394, 9.551], [6.273, -2.393, 9.546], [2.163, -2.395, 9.544], [13.44, -5.131, 9.545], [12.397, -7.869, 9.548], [9.382, -3.58, 11.155], [5.277, -3.581, 11.145], [1.162, -3.575, 11.144], [8.336, -6.315, 11.154], [4.223, -6.32, 11.145], [2.211, -0.845, 11.136], [13.488, -3.583, 11.145], [12.437, -6.324, 11.153], [7.323, -4.355, 11.462], [3.208, -4.365, 11.459], [-0.896, -4.358, 11.457], [8.364, -1.618, 11.467], [4.254, -1.628, 11.456], [0.148, -1.621, 11.46], [11.421, -4.373, 11.468], [10.376, -7.104, 11.476], [7.394, -2.819, 12.956], [3.292, -2.824, 12.946], [-0.842, -2.81, 12.941], [6.339, -5.54, 12.934], [2.211, -5.556, 12.926], [0.241, -0.091, 12.948], [11.504, -2.836, 12.963], [10.446, -5.569, 12.97], [9.43, -3.552, 13.373], [5.29, -3.627, 13.351], [1.214, -3.569, 13.369], [8.366, -6.302, 13.397], [4.249, -6.353, 13.374], [2.26, -0.82, 13.345], [13.507, -3.644, 13.352], [12.488, -6.374, 13.371], [9.764, -10.465, 15.893], [9.128, -7.38, 16.173], [15.023, -6.936, 15.794], [12.188, -8.258, 16.088], [18.608, -7.399, 15.655], [15.05, -10.086, 16.088], [21.509, -9.279, 15.811], [18.59, -10.566, 16.081], [21.684, -12.49, 16.013], [11.717, -5.6, 18.999], [8.962, -7.771, 19.282], [14.914, -6.883, 18.964], [12.176, -8.932, 19.196], [18.071, -8.057, 18.681], [15.362, -10.234, 19.213], [21.189, -9.278, 19.038], [20.644, -5.915, 19.193], [23.854, -7.199, 19.112], [10.91, -7.477, 22.094], [10.361, -4.132, 22.094], [14.097, -8.694, 22.094], [13.548, -5.348, 22.094], [17.285, -9.91, 22.094], [16.736, -6.565, 22.094], [20.472, -11.127, 22.094], [19.923, -7.782, 22.094], [23.111, -8.998, 22.094], [10.213, -9.302, 24.955], [9.664, -5.957, 24.955], [15.49, -5.044, 24.955], [12.852, -7.173, 24.955], [18.678, -6.261, 24.955], [16.039, -8.39, 24.955], [21.865, -7.477, 24.955], [19.227, -9.606, 24.955], [22.414, -10.823, 24.955]]}, "work_of_adhesion_is_capped": "The calculated work to part is larger than the metal's own work of cohesion, so the work of adhesion is the latter. The work to part is the interface's, and a margin of under about 0.1 J/m² doesn't settle which would break first.", "notes_on_the_results": {"known_limit": "The work to part is the strained film's, while the metal's surface energy is the unstrained one. The contact angle, the cap on the work of adhesion and any interface energy therefore mix the two, and may be biased where the strain changes the film's area by over 5%, as it does in this cell. The size of that bias wasn't calculated. "}, "run_times": ["search of a film's placings with PET-MAD (116 atoms): 109 s on 16 vCPUs (AMD EPYC).", "r²SCAN+rVV10 relaxation of a slab, 6 runs (36 to 116 atoms): 42 to 1,171 s each on 16 vCPUs (AMD EPYC, Intel Xeon)."]}